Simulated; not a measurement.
{"formula": "BaS2F10", "space_group": "C2/c", "property": "relaxed structure and formation energy", "method": {"name": "r²SCAN+rVV10", "program": "dft", "known_error": "On layered crystals in our tests, it missed measured formation enthalpies by 0.08 eV per atom and volumes by 1.9% on average; but in 131 F-rich crystals, r²SCAN+rVV10, mostly without a U, made every volume smaller than the measured one, by 6% on average. Its competing phases and elements may have used any of our builds. Put on one zero, their energies agreed within 0.13 meV per atom in nine of ten, but about one magnetic run in fifty ended in another state."}, "notes": ["The hull is built from a list of measured and predicted phases of these elements, in the same method. Most of those were relaxed by a learned potential and then loosely by DFT, which in a few left the potential's cell as it was.", "A label such as F1 counts that element's sites, in the structure's order.", "The formation energy is relative to bcc Ba, orthorhombic S₈ and F₂ molecules.", "Our list of phases has no other structure of this formula, so none was compared.", "The gap of a halide in r²SCAN+rVV10 is typically 25 to 35% too narrow, by our tests."], "caution": "Some of these results are doubtful; see the notes after them.", "values": {"formation_energy_eV_per_atom": -2.298, "energy_above_hull_meV_per_atom": 84, "cohesive_energy_eV_per_atom": 3.62, "band_gap_eV": 5.11, "gap_is_direct": false, "least_direct_gap_eV": 5.14, "density_g_per_cm3": 3.51, "volume_Å3_per_atom": 14.24, "magnetic_order": "none", "dimensions_of_bonding": 2, "is_polar": false, "nearest_neighbours_Å": {"S–F": 1.59, "Ba–F": 2.61}, "neighbours": {"Ba": "12 F at 2.61 to 3.12 Å [distorted BaF₁₂ anticuboctahedron]", "S": "5 F (4 at 1.59 to 1.76 and 1 at 2.05 Å)", "F1": "1 S at 1.61 Å and 2 Ba at 3.02 and 3.12 Å", "F2": "1 S at 2.05 Å and 2 Ba at 2.61 and 2.69 Å", "F3 and F4": "1 S at 1.72 to 1.76 Å and 1 Ba at 2.71 to 2.93 Å", "F5": "1 S at 1.59 Å"}, "lowest_mixture_of_other_formulas": [{"formula": "SF6", "space_group": "C2/m", "share_of_atoms": 0.718, "formation_energy_eV_per_atom": -1.961, "structure_is_from": "the Materials Project"}, {"formula": "BaF2", "space_group": "Fm-3m", "share_of_atoms": 0.231, "formation_energy_eV_per_atom": -4.222, "structure_is_from": "the Materials Project"}, {"formula": "S", "share_of_atoms": 0.051}], "energy_above_that_mixture_meV_per_atom": 84}, "structure": {"cell": {"a": 16.582, "b": 4.503, "c": 10.429, "beta": 108.05}, "sites": [["Ba", "4e", 0, 0.0813, 0.25], ["S", "8f", 0.1506, 0.4371, 0.5455], ["F", "8f", 0.064, 0.2698, 0.5421], ["F", "8f", 0.0707, 0.4088, 0.8663], ["F", "8f", 0.1154, 0.2915, 0.137], ["F", "8f", 0.1665, 0.1372, 0.4548], ["F", "8f", 0.1998, 0.2743, 0.6832]], "relaxed_in": "r²SCAN+rVV10", "before_relaxation": {"source": "a guess, made by putting other elements into another crystal's structure, and relaxing or resizing it with learned potentials", "space_group": "C2/c", "cell": {"a": 18.032, "b": 4.621, "c": 10.691, "beta": 112.84}, "sites": [["Ba", "4e", 0, 0.1192, 0.25], ["S", "8f", 0.1441, 0.4948, 0.5568], ["F", "8f", 0.0634, 0.328, 0.5423], ["F", "8f", 0.0691, 0.3612, 0.8696], ["F", "8f", 0.1061, 0.2349, 0.1345], ["F", "8f", 0.1622, 0.2093, 0.4728], ["F", "8f", 0.1915, 0.3427, 0.7006]]}}, "notes_on_the_results": {"notes": ["DFT reaches this structure both by itself and after a learned potential has taken the relaxation's first steps. No distortion of lower symmetry was looked for, except any that an order of spins or orbitals brings, so the crystal may be unstable against one.", "The crystal's relaxation moved far from the starting structure.", "Through its 12 F, Ba shares faces with 2 S, edges with 4 Ba, and corners with 6 S. Through its 5 F, S shares a face with 1 Ba, and corners with 3 Ba.", "The strongest bonds, judged by their lengths, form layers, and the shortest contact between those is F–F at 2.82 Å.", "No moments survive from a start with parallel spins.", "The band gap is indirect, from Γ to the zone-boundary point k = (0.5, 0.5, −0.5). The least direct gap lies at a point near k = (1, 0.44, 0). Here k is in the reciprocal axes of the conventional cell."]}, "run_times": {"relaxation_and_ground_state": ["The learned potential PET-MAD, first guess at the structure, which DFT may not use (26 atoms): 17 s on 4 vCPUs (AMD EPYC).", "r²SCAN+rVV10 single point, 2 runs (26 atoms, 30 k-points, spin-polarised): 9 to 11 s each on 16 vCPUs (AMD EPYC).", "r²SCAN+rVV10 relaxation, 5 runs (26 atoms): from 6 s (25 k-points, 2 steps) to 31 s (30 k-points, 19 steps) on 16 vCPUs (AMD EPYC), summing to 84 s.", "r²SCAN+rVV10 single point with band energies, 3 runs (26 atoms, 25 k-points): from 7 s (bands at 15 k-points) to 14 s (bands at 66 k-points) on 16 vCPUs (AMD EPYC), summing to 32 s.", "Together these used 37 vCPU-minutes."]}}